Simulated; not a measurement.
{"formula": "K2Sc2ZrS6", "space_group": "C2/m", "property": "effective masses", "method": {"name": "r²SCAN+rVV10 without spin–orbit coupling or phonons, as the bare bands' conductivity masses, averaged over each edge's carriers at 300 K", "program": "The DFT code and BoltzTraP2 26.3.1", "known_error": "In our tests against HSE06 with spin–orbit coupling, r²SCAN's mean masses were 8% off for the electrons of 12 semiconductors and 13% off for the holes of nine, which were mostly too light."}, "notes": ["A carrier's mass is the harmonic mean over directions.", "The distance to the next band is the least at one k-point, among the states within 0.1 eV of the edge.", "Coordinates of k are in the reciprocal axes of the conventional cell.", "The remaining notes are on the crystal's structure and ground state.", "The gap in r²SCAN+rVV10 is typically 20 to 30% too narrow, by our tests."], "values": {"electron_mass_mₑ": 0.8, "electron_masses_by_direction_mₑ": {"along b": 0.62, "along a": 0.63, "normal to the ab plane": 1.8}, "electron_density_of_states_mass_mₑ": 2.1, "effective_density_of_conduction_states_at_300_K_per_cm3": 7.8e+19, "conduction_bottom_at": "zone-boundary point k = (0, 1, 0)", "distance_to_the_next_conduction_band_eV": 0.29, "hole_mass_mₑ": 0.69, "hole_masses_by_direction_mₑ": {"along a": 0.46, "along b": 0.47, "normal to the ab plane": 17}, "hole_density_of_states_mass_mₑ": 1.8, "effective_density_of_valence_states_at_300_K_per_cm3": 6.2e+19, "valence_top_at": "Γ", "distance_to_the_next_valence_band_eV": 0.0}, "structure": {"cell": {"a": 6.477, "b": 11.212, "c": 7.714, "beta": 106.37}, "sites": [["K", "4g", 0, 0.1674, 0], ["Sc", "4h", 0, 0.3332, 0.5], ["Zr", "2c", 0, 0, 0.5], ["S", "4i", 0.2674, 0, 0.308], ["S", "8j", 0.2305, 0.1653, 0.6923]], "relaxed_in": "r²SCAN+rVV10", "starting_structure": "a calculated one from the Alexandria database"}, "ground_state": {"method": "r²SCAN+rVV10", "program": "dft", "energy_above_hull_meV_per_atom": 0, "magnetic_order": "none"}, "notes_on_the_results": {"notes": ["Two bands meet at the valence top, to within 5 meV."]}, "run_times": {"this_property": ["r²SCAN+rVV10 single point with band energies, 6 runs (11 atoms, 36 k-points): from 5 s (bands at 198 k-points) to 14 s (bands at 320 k-points) on 16 vCPUs, summing to 64 s.", "BoltzTraP2, band interpolation and Boltzmann transport (11 atoms, 5 bands, 781 irreducible k-points): 24 s on 4 vCPUs (Intel Xeon).", "Together these used 19 vCPU-minutes."]}}